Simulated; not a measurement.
{"molecule": "AsH2(iPr)", "what": "How isopropylarsine ionises, takes up an electron and breaks into ions, in the gas", "formula": "C3H9As", "ligands": {"iPr": "isopropyl"}, "about": "Each species is calculated as one molecule in vacuum, in its lowest form found. Molecules are chosen to fill series, and some have never been made.", "series": ["The ions of MH2(iPr), in the gas", "The ions of As(iPr)X2, in the gas", "The ions of AsH2X, in the gas", "The ions of AsH₃₋ₙ(iPr)ₙ, in the gas", "Ions by the loss of H from MH2(iPr), in the gas", "Ions by the loss of X from As(iPr)X2, in the gas", "Ions by the loss of H from AsH2X, in the gas", "Ions by the loss of iPr from MH2(iPr), in the gas", "Ions by the loss of iPr from As(iPr)X2, in the gas", "Ions by the loss of X from AsH2X, in the gas"], "method": {"program": "PySCF 2.15.1, with density fitting. Our own code converges most of its orbitals, by direct minimisation, moves the atoms, and does some of its sums in a faster order.", "structures": "Relaxed in ωB97X-D3(BJ) and def2-TZVP (def2-SVP on C and H past 12 atoms), with core potentials beyond Kr, and with diffuse s and p functions for an anion. Differences of its forces gave the harmonic vibrations. Hirshfeld's charges and spins rest on spherical, spin-restricted Hartree–Fock atoms in their ground configurations, with fractional fillings.", "search": "A neutral's shapes, conformers and spins were searched with the learned potential OrbMol-v2, and then with DFT. Each ion was relaxed in its likely spins, first in def2-SVP, from the neutral's structure, from forms that the potential proposed and, with up to 8 atoms, from stretched and bent ones. It's the lowest form that any start reached, even if its bonds changed. Other isomers weren't searched for, and may lie lower.", "energies": "Differences of single points on those structures, with all electrons and scalar relativity (X2C), in x2c-TZVPPall with diffuse s, p and d functions (on H, x2c-TZVPall with a diffuse s). Each electronic state is the lowest found in ωB97X-D3(BJ), and the other methods start from it. Open shells are unrestricted, and so is a singlet where that was found to lower it. The main method is ωB97M-V, whose VV10 term is added after convergence, and B2GP-PLYP is a double hybrid. Each species has the spin that is lowest in ωB97M-V, unless all three other functionals put another lower. PBE0, and r²SCAN more so, tend to spread a hole or an extra electron too widely, which makes such ions too stable. An anion counts only if it holds its electron, in ωB97M-V and at its own structure, since the energy of one that doesn't depends on the basis.", "CCSD(T)": "On BHandHLYP's determinant of the same state, in x2c-QZVPPall with diffuse s to f functions (on H, x2c-TZVPPall with diffuse s and p). The empty orbitals are cut to the natural ones with fillings over about 10⁻⁴, and MP2 adds the rest. The valence is correlated, with the outer core of groups 1 to 12 and the filled d shell of groups 13 and 14. It isn't extrapolated to a complete basis.", "shared_terms": "Every method's value includes the same spin–orbit shift, from two-component X2C with Boettger's screening, in a split-valence basis, with 30% exact and 70% non-collinear Slater exchange, whose spin part is scaled where a transition metal's spin would otherwise change. In tests that scaling itself lowered a state by up to 0.14 eV (2% of an ionisation energy), and which states had it isn't recorded. The shift can also miss much of a degenerate level's lowering, which matters most in small radicals of heavy metals. Adiabatic values and thresholds are for 0 K, with the same unscaled zero-point energies. Vertical ones have none. An affinity is positive where the anion lies below the neutral.", "neutrals_whose_search_was_refined_in_PBE0-D3(BJ)_in_dft": ["AsH2(iPr)", "AsH2", "iPr"]}, "checks_against_measurements": ["On 58 measured vertical ionisation energies of main-group molecules (all closed-shell, and mostly halides, hydrides and organics), ωB97M-V is off by a mean of 0.14 eV (1.3%), which passes the limit of 3% that was set beforehand, as do its trends. Its mean signed error is -0.7%, and its largest is 0.64 eV. Its differences between related molecules are 8% off, and 123 of the 123 that are clearly not zero have the right sign. The other methods' mean errors are PBE0-D3(BJ) 2.6% on 58, r²SCAN-D4 3.9% on 58, B2GP-PLYP-D3(BJ) 1.5% on 58, CCSD(T) 0.8% on 57.", "On 34 measured adiabatic ionisation energies of main-group molecules (mostly small hydrides, halides and alkyls, and none of Ga, In, Sn or Zn), ωB97M-V is off by a mean of 0.16 eV (1.6%), which passes the limit of 3% that was set beforehand, as do its trends. Its mean signed error is -1.5%, and its largest is 0.49 eV. Its differences between related molecules are 6% off, and 62 of the 63 that are clearly not zero have the right sign. The other methods' mean errors are PBE0-D3(BJ) 2.0% on 52, r²SCAN-D4 2.6% on 52, B2GP-PLYP-D3(BJ) 1.4% on 52, CCSD(T) 0.7% on 52. Cases that ωB97M-V was probably fitted to don't count for it.", "On 16 measured thresholds of dissociative ionisation (of halomethanes, three hydrides and three carbonyls), ωB97M-V is off by a mean of 0.25 eV (2.1%), which passes the limit of 3% that was set beforehand, as do its trends. It had no case like this one, so this counts as unchecked.", "Vertical affinities and the other thresholds have no check of their own."], "check_of_the_search": "120 of these molecules, of up to 25 atoms, were drawn at random and calculated again from other starts, with twice the search. Of 63 main-group ones, 59 kept their ionisation energies and adiabatic affinity within 0.05 eV (about 0.5% of an ionisation energy), and in 1 a value changed by over 0.2 eV or only one search found the ion. Of 57 with a transition metal, 54 kept their ionisation energies and adiabatic affinity within 0.05 eV (about 0.5% of an ionisation energy), and in none a value changed by over 0.2 eV or only one search found the ion.", "check_in_a_second_code": "Psi4 1.11 repeated ωB97M-V's single points for 56 small molecules drawn at random, from its own first guess and with no search for the electronic state. Of 99 adiabatic ionisation energies and affinities, 88 agree within 0.02 eV (about 0.2% of an ionisation energy, or 1% of an affinity), and 9 differ by over 0.1 eV. In 8 of those Psi4's total energies are the higher, as they would be if it stopped in a higher state. The median difference is 0.3 meV. ", "ionisation": {"vertical_ionisation_energy": {"eV": {"ωB97M-V": 9.21, "PBE0-D3(BJ)": 9.12, "r²SCAN-D4": 9.08, "B2GP-PLYP-D3(BJ)": 9.19, "CCSD(T)": 9.29}, "agreement": "They agree on its sign, and span 0.21 eV (2% of ωB97M-V's).", "of_which_eV": {"spin–orbit": 0.0}}, "adiabatic_ionisation_energy": {"eV": {"ωB97M-V": 8.64, "PBE0-D3(BJ)": 8.54, "r²SCAN-D4": 8.54, "B2GP-PLYP-D3(BJ)": 8.59, "CCSD(T)": 8.69}, "agreement": "They agree on its sign, and span 0.15 eV (2% of ωB97M-V's).", "of_which_eV": {"zero-point": -0.02, "spin–orbit": 0.0}}, "the_ion's_relaxation_from_the_neutral's_structure_in_ωB97M-V_eV": -0.56, "the_orbital_that_is_emptied_in_ωB97M-V": {"percent_on": {"As 4p": 64, "C 2p": 16, "As 4s": 10, "H 1s": 8}, "rms_radius_Å": 1.8, "without_that_electron_it_is_a": "doublet"}}, "attachment": {"notes": ["At the neutral's structure, AsH2(iPr)⁻ isn't bound in these calculations, so no vertical affinity is given.", "No form of AsH2(iPr)⁻ was found that holds its electron and lies less than 1 eV above AsH2(iPr), in ωB97X-D3(BJ) and without zero-point energy."]}, "breaking": {"a_threshold_is": "The least energy that an electron has to bring, for two parts at rest in their lowest forms. An ion can appear later than that, since no barrier or rate of breaking is calculated, and attachment happens only at the molecule's resonances, which aren't calculated either. A negative threshold means that the step gives out energy. To break a bond into neutrals or an ion pair, an electron usually has to excite the molecule first, which can take several eV more than the energy given. Only the breaks that are listed were calculated, and another, such as one within a ligand or the loss of H2 or HX, may need less.", "breaks": [{"parts": [{"species": "AsH(iPr)", "name": "hydrido(isopropyl)arsenic", "spins": {"AsH(iPr)": "doublet", "AsH(iPr)⁺": "singlet", "AsH(iPr)⁻": "singlet"}, "in_ωB97M-V_eV": {"adiabatic ionisation energy, to AsH(iPr)⁺ (rearranged)": 7.72, "adiabatic electron affinity": 1.03}, "notes": ["AsH(iPr)⁺ has 1 new As–C contact at a bonding distance (2.23 Å).", "In the search's def2-SVP, the lowest form with the neutral's bonds is a triplet 1.3 eV higher, which may not be a minimum."]}, {"species": "H", "name": "hydrogen atom", "spins": {"H": "doublet", "H⁺": "singlet", "H⁻": "singlet"}, "in_ωB97M-V_eV": {"adiabatic ionisation energy": 13.45, "adiabatic electron affinity": 0.76}}], "thresholds": [{"bond dissociation energy at 0 K": "AsH2(iPr) → AsH(iPr) + H", "eV": {"ωB97M-V": 3.07, "PBE0-D3(BJ)": 3.0, "r²SCAN-D4": 3.02, "B2GP-PLYP-D3(BJ)": 3.0, "CCSD(T)": 3.1}, "agreement": "They agree on its sign, and span 0.10 eV (3% of ωB97M-V's).", "of_which_eV": {"zero-point": -0.25, "spin–orbit": 0.0}}, {"dissociative ionisation": "e⁻ + AsH2(iPr) → AsH(iPr)⁺ (rearranged) + H + 2 e⁻", "eV": {"ωB97M-V": 10.8, "PBE0-D3(BJ)": 10.72, "r²SCAN-D4": 10.82, "B2GP-PLYP-D3(BJ)": 10.79, "CCSD(T)": 10.93}, "agreement": "They agree on its sign, and span 0.21 eV (2% of ωB97M-V's).", "of_which_eV": {"zero-point": -0.25, "spin–orbit": 0.0}, "dissociation_energy_of_AsH2(iPr)⁺_into_these_in_ωB97M-V_eV": 2.16}, {"dissociative ionisation": "e⁻ + AsH2(iPr) → AsH(iPr) + H⁺ + 2 e⁻", "eV": {"ωB97M-V": 16.52, "PBE0-D3(BJ)": 16.63, "r²SCAN-D4": 16.62, "B2GP-PLYP-D3(BJ)": 16.58, "CCSD(T)": 16.7}, "agreement": "They agree on its sign, and span 0.18 eV (1% of ωB97M-V's).", "of_which_eV": {"zero-point": -0.25, "spin–orbit": 0.0}, "dissociation_energy_of_AsH2(iPr)⁺_into_these_in_ωB97M-V_eV": 7.89}, {"dissociative attachment": "e⁻ + AsH2(iPr) → AsH(iPr)⁻ + H", "eV": {"ωB97M-V": 2.04, "PBE0-D3(BJ)": 2.03, "r²SCAN-D4": 2.04, "B2GP-PLYP-D3(BJ)": 2.02, "CCSD(T)": 2.01}, "agreement": "They agree on its sign, and span 0.03 eV (1% of ωB97M-V's).", "of_which_eV": {"zero-point": -0.29, "spin–orbit": 0.0}}, {"dissociative attachment": "e⁻ + AsH2(iPr) → AsH(iPr) + H⁻", "eV": {"ωB97M-V": 2.31, "PBE0-D3(BJ)": 2.41, "r²SCAN-D4": 2.34, "B2GP-PLYP-D3(BJ)": 2.49, "CCSD(T)": 2.37}, "agreement": "They agree on its sign, and span 0.18 eV (8% of ωB97M-V's).", "of_which_eV": {"zero-point": -0.25, "spin–orbit": 0.0}}, {"ion pair": "e⁻ + AsH2(iPr) → AsH(iPr)⁺ (rearranged) + H⁻ + e⁻", "eV": {"ωB97M-V": 10.03, "PBE0-D3(BJ)": 10.14, "r²SCAN-D4": 10.14, "B2GP-PLYP-D3(BJ)": 10.28, "CCSD(T)": 10.21}, "agreement": "They agree on its sign, and span 0.25 eV (2% of ωB97M-V's).", "of_which_eV": {"zero-point": -0.25, "spin–orbit": 0.0}}]}, {"parts": [{"species": "AsH2", "name": "arsenic dihydride", "spins": {"AsH2": "doublet", "AsH2⁺": "singlet", "AsH2⁻": "singlet"}, "in_ωB97M-V_eV": {"adiabatic ionisation energy": 9.31, "adiabatic electron affinity": 1.19}}, {"species": "iPr", "name": "isopropyl radical", "spins": {"iPr": "doublet", "iPr⁺": "singlet", "iPr⁻": "singlet"}, "in_ωB97M-V_eV": {"adiabatic ionisation energy": 7.24, "adiabatic electron affinity": -0.29}}], "thresholds": [{"bond dissociation energy at 0 K": "AsH2(iPr) → AsH2 + iPr", "eV": {"ωB97M-V": 2.43, "PBE0-D3(BJ)": 2.36, "r²SCAN-D4": 2.2, "B2GP-PLYP-D3(BJ)": 2.41, "CCSD(T)": 2.46}, "agreement": "They agree on its sign, and span 0.26 eV (11% of ωB97M-V's).", "of_which_eV": {"zero-point": -0.26, "spin–orbit": 0.0}}, {"dissociative ionisation": "e⁻ + AsH2(iPr) → AsH2⁺ + iPr + 2 e⁻", "eV": {"ωB97M-V": 11.73, "PBE0-D3(BJ)": 11.86, "r²SCAN-D4": 11.87, "B2GP-PLYP-D3(BJ)": 11.76, "CCSD(T)": 11.81}, "agreement": "They agree on its sign, and span 0.14 eV (1% of ωB97M-V's).", "of_which_eV": {"zero-point": -0.25, "spin–orbit": -0.01}, "dissociation_energy_of_AsH2(iPr)⁺_into_these_in_ωB97M-V_eV": 3.1}, {"dissociative ionisation": "e⁻ + AsH2(iPr) → AsH2 + iPr⁺ + 2 e⁻", "eV": {"ωB97M-V": 9.67, "PBE0-D3(BJ)": 9.74, "r²SCAN-D4": 9.62, "B2GP-PLYP-D3(BJ)": 9.75, "CCSD(T)": 9.87}, "agreement": "They agree on its sign, and span 0.25 eV (3% of ωB97M-V's).", "of_which_eV": {"zero-point": -0.25, "spin–orbit": 0.0}, "dissociation_energy_of_AsH2(iPr)⁺_into_these_in_ωB97M-V_eV": 1.03}, {"dissociative attachment": "e⁻ + AsH2(iPr) → AsH2⁻ + iPr", "eV": {"ωB97M-V": 1.24, "PBE0-D3(BJ)": 1.2, "r²SCAN-D4": 1.04, "B2GP-PLYP-D3(BJ)": 1.28, "CCSD(T)": 1.24}, "agreement": "They agree on its sign, and span 0.24 eV (19% of ωB97M-V's).", "of_which_eV": {"zero-point": -0.27, "spin–orbit": 0.0}}, {"dissociative attachment": "e⁻ + AsH2(iPr) → AsH2 + iPr⁻", "eV": {"ωB97M-V": 2.72, "PBE0-D3(BJ)": 2.77, "r²SCAN-D4": 2.62, "B2GP-PLYP-D3(BJ)": 2.76, "CCSD(T)": 2.69}, "agreement": "They agree on its sign, and span 0.15 eV (6% of ωB97M-V's).", "of_which_eV": {"zero-point": -0.31, "spin–orbit": 0.0}}, {"ion pair": "e⁻ + AsH2(iPr) → AsH2⁻ + iPr⁺ + e⁻", "eV": {"ωB97M-V": 8.48, "PBE0-D3(BJ)": 8.57, "r²SCAN-D4": 8.46, "B2GP-PLYP-D3(BJ)": 8.62, "CCSD(T)": 8.65}, "agreement": "They agree on its sign, and span 0.19 eV (2% of ωB97M-V's).", "of_which_eV": {"zero-point": -0.26, "spin–orbit": 0.0}}]}], "notes": ["In ωB97M-V the lowest dissociative ionisation here is e⁻ + AsH2(iPr) → AsH2 + iPr⁺ + 2 e⁻, at 9.67 eV. It's the lowest in the other methods too.", "In ωB97M-V the lowest dissociative attachment here is e⁻ + AsH2(iPr) → AsH2⁻ + iPr, at 1.24 eV. It's the lowest in the other methods too."]}, "structures": [{"species": "AsH2(iPr)", "spin": "singlet", "in_ωB97X-D3(BJ)": {"parts": [{"part": "As", "count": 1, "Hirshfeld_charge_e": 0.08}, {"part": "H", "count": 2, "distances_Å": {"As–H": 1.522}, "Hirshfeld_charge_e": -0.03}, {"part": "iPr", "count": 1, "distances_Å": {"As–C": 1.974}, "Hirshfeld_charge_e": -0.03}], "angles_degrees": {"C–As–H": [96, 97], "H–As–H": [93]}, "zero_point_energy_eV": 3.008, "atoms_Å": "As 0.000 0.000 0.000; H -0.589 -0.996 -0.989; H -0.545 1.198 -0.766; C -1.292 1.051 2.320; C -1.478 -0.079 1.306; C -2.864 -0.054 0.665; H -1.389 2.036 1.832; H -2.057 0.997 3.112; H -0.302 1.012 2.802; H -1.335 -1.044 1.822; H -3.021 0.887 0.112; H -3.653 -0.127 1.434; H -3.001 -0.885 -0.043"}}, {"species": "AsH2(iPr)⁺", "spin": "doublet", "⟨S²⟩_in_ωB97M-V": 0.75, "starts_relaxed": {"by the learned potential": 22, "by DFT": 3}, "in_ωB97X-D3(BJ)": {"parts": [{"part": "As", "count": 1, "Hirshfeld_charge_e": 0.54, "Hirshfeld_spin": 0.77}, {"part": "H", "count": 2, "distances_Å": {"As–H": 1.502}, "Hirshfeld_charge_e": 0.07, "Hirshfeld_spin": 0.04}, {"part": "iPr", "count": 1, "distances_Å": {"As–C": 1.948}, "Hirshfeld_charge_e": 0.31, "Hirshfeld_spin": 0.15}], "angles_degrees": {"C–As–H": [111, 113], "H–As–H": [106]}, "zero_point_energy_eV": 2.988, "atoms_Å": "As 0.000 0.000 0.000; H 1.380 -0.391 0.447; H -0.004 1.500 -0.083; C -2.758 -0.156 0.721; C -1.395 -0.647 1.196; C -0.976 -0.143 2.584; H -3.014 -0.539 -0.278; H -2.814 0.944 0.710; H -3.522 -0.520 1.425; H -1.320 -1.744 1.137; H -0.990 0.957 2.647; H 0.009 -0.517 2.901; H -1.718 -0.524 3.306"}}], "run_times": ["ωB97X-D3(BJ) relaxations of a neutral species, with its vibrations, and its single points in four functionals and with spin–orbit coupling, and its ions at that structure, its Hartree–Fock orbitals and its dipole in small fields, in PySCF, 5 runs (1 to 13 atoms): 6 to 897 s each on 4 vCPUs (AMD EPYC).", "CCSD(T) in a quadruple-zeta basis, in PySCF, 5 runs (12 to 13 atoms): 67 to 581 s each on 8 vCPUs (AMD EPYC, Intel Xeon).", "search over the ions' shapes, conformers and spins, with the learned potential OrbMol-v2, 4 runs (3 to 13 atoms): 16 to 55 s each on 4 vCPUs (AMD EPYC).", "ωB97X-D3(BJ) relaxations of a cation, with its vibrations, and its single points in four functionals and with spin–orbit coupling, in PySCF, 5 runs (1 to 13 atoms): 4 to 509 s each on 4 vCPUs (AMD EPYC).", "ωB97X-D3(BJ) relaxations of an anion, in PySCF (13 atoms): 268 s on 4 vCPUs (AMD EPYC).", "search over shapes, conformers and spins, with the learned potential OrbMol-v2 (12 atoms): 30 s on 4 vCPUs (AMD EPYC).", "ωB97X-D3(BJ) relaxations of an anion, with its vibrations, and its single points in four functionals and with spin–orbit coupling, in PySCF, 4 runs (1 to 12 atoms): 4 to 780 s each on 4 vCPUs (AMD EPYC).", "CCSD(T) in a quadruple-zeta basis, in PySCF, 9 runs (1 to 10 atoms): 4 to 134 s each on 4 vCPUs (AMD EPYC, Intel Xeon)."]}